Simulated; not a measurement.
{"material": "amorphous Si₉₅P₅ oxide", "family": "silicate glasses and oxynitrides", "design": {"base": "Si", "second": "P", "second_percent": 5, "third": null, "third_percent": 0, "fourth": null, "fourth_percent": 0, "nitrogen": 0}, "nominal_atomic_percent": {"O": 66.94, "P": 1.65, "Si": 31.4}, "method": "The learned potential PET-MAD-S 1.6 cooled 6 melts of about 100 atoms (starting temperature 4200 to 4500 K) at 93 to 99 K/ps, with its pressure corrected to DFT's, to 45% of their starting temperature, and then to 300 K in a few ps. r²SCAN+rVV10 then relaxed each glass's atoms and volume at 0 K. Springs kept the hot anions from pairing. So fast a quench leaves more disorder than a real glass has, and the composition may really crystallise or unmix. VASP then calculated the cells in r²SCAN+rVV10 at one k-point, without spin. A cell counts as relaxed if no force is over 0.15 eV/Å. A learned potential proposes how the ions follow a strain or a field, and directions in which it slides are pinned. That can leave one cell's modulus a fifth too high. The moduli are Voigt's averages, an upper bound. Neighbours are counted within 1.32 times the cation's usual distance to its three nearest anions, and their means are over the cations. The mean bond length averages each kind of bond's median. The formation energy is from the elements' crystals and molecules, whose runs had their own cutoff and k-meshes, with no correction. The electrons' responses are plain r²SCAN's. The spectrum is of independent electrons on a finer mesh, with the empty bands raised by HSE06's shift. Tauc's line is fitted where α is 30,000 to 200,000 per cm, and no gap is given where it ends well below the cells' lowest transitions. The index is at 633 nm, from ε∞ in a finite field, with that spectrum's dispersion.", "check_against_measurements": {"summary": "Against measurements on dense films and bulk glasses of oxides and oxynitrides, this method's mean error, and its root-mean-square error in a change, were: density 1% low and 5% (45 cases); Young's modulus 18% low and 21% (29 cases); index 1% high and 3% (34 cases); dielectric constant κ 3% low and 37% (76 cases); Tauc gap 13% low and 23% (31 cases, and 1 with no value). Over amorphous materials of all sorts, they were 1% high and 2% for 50 bond lengths, and 1% high and 13% for 53 coordination numbers. No formation energy or thermal conductivity was compared.", "properties": {"density": {"bar": "met", "least_change_taken_as_resolved": "12%"}, "Young's modulus": {"bar": "missed, with an error in a change of 21% (23% among films), against a bar of 11% and 64% for predicting no change", "least_change_taken_as_resolved": "26%"}, "refractive index": {"bar": "missed, with an error in a change of 4.1% among films, against a bar of 3.5% and 19% for predicting no change", "least_change_taken_as_resolved": "7%"}, "dielectric constant κ": {"bar": "missed, with an error in a change of 37% (45% among films), against a bar of 15% and 90% for predicting no change", "least_change_taken_as_resolved": "57%"}, "Tauc gap": {"bar": "missed, with an error in a change of 23%, against a bar of 9% and 39% for predicting no change", "least_change_taken_as_resolved": "26%"}, "mean bond length": {"bar": "missed, with an error in a change of 2.7% among films, against a bar of 2% and 22% for predicting no change", "least_change_taken_as_resolved": "4%"}, "mean coordination number": {"bar": "missed, with an error in a change of 13% (15% among films), against a bar of 10% and 69% for predicting no change", "least_change_taken_as_resolved": "17%"}}}, "density_g_per_cm3": {"mean": 2.238, "standard_error": 0.039, "cells": 6}, "youngs_modulus_gpa": {"mean": 61.748, "standard_error": 4.064, "cells": 6}, "refractive_index": {"mean": 1.464, "standard_error": 0.013, "cells": 4}, "static_dielectric_constant": {"mean": 3.822, "standard_error": 0.141, "cells": 4}, "tauc_gap_ev": {"mean": 7.59, "standard_error": 0.352, "cells": 4}, "mean_coordination": {"mean": 3.995, "standard_error": 0.009, "cells": 6}, "mean_bond_length_angstrom": {"mean": 1.619, "standard_error": 0.001, "cells": 6}, "formation_energy_ev_per_atom": {"mean": -2.909, "standard_error": 0.01, "cells": 6}, "reuss_lower_bound_on_youngs_modulus_gpa": 50.977, "neighbours": {"O": {"P": {"number": 0.095, "median_distance_angstrom": 1.562}, "Si": {"number": 1.878, "median_distance_angstrom": 1.622}}, "P": {"O": {"number": 3.8, "median_distance_angstrom": 1.562}}, "Si": {"O": {"number": 4.005, "median_distance_angstrom": 1.622}}}, "spectrum": {"note": "Near and below the gap it includes the defect states that so fast a quench leaves.", "photon_energy_ev": [6.6, 7.1, 7.6, 8.1, 8.6, 9.1, 9.6, 10.1, 10.6], "epsilon_2": [0.002, 0.004, 0.028, 0.049, 0.189, 0.276, 0.535, 0.832, 1.126]}, "notes_on_the_results": {"remarks": ["HSE06's highest filled and lowest empty levels at Γ, which may be a defect's, lie 6.72, 6.74, 6.53, 5.60 eV apart in the cells. It puts the six levels on each side of the gap 1.15 eV further apart, on average, than r²SCAN does.", "Tauc's line is fitted to the cells' mean r²SCAN spectrum of independent electrons, raised by that much, where α is 30,000 to 200,000 cm⁻¹. α first reaches 10,000 cm⁻¹ at 7.90 eV and 100,000 cm⁻¹ at 9.35 eV.", "The cells' own indices are 1.440, 1.487, 1.486, 1.444, and those cells' mean density is 2.230 g/cm³."]}, "run_times": ["melt and quench on the learned potential PET-MAD-S 1.6 (with VASP's single points, to correct its pressure), 5 runs (100 atoms): 3,804 to 7,170 s each on 4 vCPUs (AMD EPYC, Intel Xeon).", "r²SCAN+rVV10 relaxation in VASP, 6 runs (99 to 100 atoms): 264 to 518 s each on 16 vCPUs (AMD EPYC, Intel Xeon).", "r²SCAN response to a field in VASP, 4 runs (99 to 100 atoms): 648 to 1,640 s each on 16 vCPUs (AMD EPYC, Intel Xeon).", "r²SCAN response to a field in VASP (again, by damped steps, as the Born charges had missed their sum rule), 3 runs (99 to 100 atoms): 915 to 2,924 s each on 16 vCPUs (AMD EPYC, Intel Xeon).", "r²SCAN+rVV10 force constants in VASP, 4 runs (99 to 100 atoms): 518 to 717 s each on 16 vCPUs (AMD EPYC, Intel Xeon).", "r²SCAN+rVV10 elastic constants in VASP, 6 runs (99 to 100 atoms): 817 to 1,442 s each on 16 vCPUs (AMD EPYC).", "HSE06 levels in VASP, 4 runs (99 to 100 atoms): 117 to 160 s each on 16 vCPUs (AMD EPYC).", "r²SCAN optical spectrum in VASP, 4 runs (99 to 100 atoms): 417 to 1,061 s each on 16 vCPUs (AMD EPYC).", "melt and quench on the learned potential PET-MAD-S 1.6 (99 atoms): 6,777 s on 4 vCPUs (AMD EPYC)."]}